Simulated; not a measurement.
{"formula": "YCoAl4", "space_group": "Pmma", "property": "Bader charges", "method": {"name": "r²SCAN, with Bader's analysis of the density", "program": "our DFT code", "known_error": "In our tests on over 100 crystals, our DFT code's and VASP's mean charges of an element differed by 0.01 e in the median, and by about 0.3 e at most, in perchlorates, where our DFT code's match a calculation with all the electrons."}, "notes": ["Sites are numbered by element in the order of the structure's list, and are given only where an element's atoms differ by 0.05 e or more.", "A Bader charge is not an oxidation state: in a salt it's usually smaller, and in an alloy it also counts how the atoms share the space.", "Our own script averages the atoms' charges, and gives any maximum of the density on a bond between two like atoms of a non-metal or metalloid to those atoms.", "Electrons between the atoms, as in an electride, count as an atom's unless the density has a maximum there.", "The remaining notes are on the crystal's structure and ground state.", "r²SCAN puts the magnetic metals Cr, Fe and Co too low in energy beside many of their compounds, so one that has been made can seem unstable, most of all where that element is among its competing phases."], "caution": "The crystal's structure or ground state is in some doubt; see the notes after the results.", "structure": {"cell": {"a": 7.596, "b": 3.971, "c": 6.699}, "sites": [["Y", "2e", 0.25, 0, 0.3852], ["Co", "2e", 0.25, 0, 0.8118], ["Al", "2a", 0, 0, 0], ["Al", "2f", 0.25, 0.5, 0.043], ["Al", "4j", 0.0694, 0.5, 0.6957]], "relaxed_in": "r²SCAN", "starting_structure": "a calculated one from the Alexandria database"}, "values": {"mean_charges_e": {"Y": 1.51, "Co": -4.47, "Al": 0.74}, "charges_of_unlike_sites_e": {"Al1": 1.39, "Al2": 0.58, "Al3": 0.49}, "mean_basin_volumes_Å3": {"Y": 16.2, "Co": 31.1, "Al": 13.4}}, "ground_state": {"method": "r²SCAN", "program": "our DFT code", "energy_above_hull_meV_per_atom": 5, "magnetic_order": "none"}, "notes_on_the_results": {"notes": ["The remaining notes are on the crystal's structure and ground state.", "Learned potentials relaxed some other structures of this formula and put them higher, and DFT didn't calculate them, so one may still be lower."]}, "run_times": {"this_property": ["Our DFT code, r²SCAN single point with Bader charges (12 atoms, 450 k-points): 13 s on 16 vCPUs (AMD EPYC)."]}}